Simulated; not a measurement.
{"formula": "BaCrF6", "space_group": "C2/m", "property": "electric field gradients and quadrupole couplings", "method": {"name": "r²SCAN+U (U = 1 eV on Cr)", "program": "dft", "known_error": "In our tests on 74 crystals, none a known magnet or with a U, 83 quadrupole couplings lay typically 10% from the measured ones, but small ones can be far off, and in four salts with nearly degenerate d orbitals Fe's Mössbauer splittings were mostly 1.6 to 3 times too large."}, "notes": ["The gradients are for atoms at rest. Vzz is the tensor's principal value of largest size. A coupling is the size of eQVzz/h, for the isotope's tabulated quadrupole moment Q (Stone, IAEA, INDC(NDS)-0833, 2021). A site's number counts its element's sites in the structure's order.", "The gradients are those of the magnetic state, whose order, uneven filling of the orbitals or slight distortion can give a site a gradient or an asymmetry that the structure's symmetry forbids. Where it makes a site's atoms differ, the largest is given. An NQR line leaves out the hyperfine field of that order, which would split it.", "The remaining notes are on the crystal's structure and ground state.", "In our tests on five chlorides and bromides, the gap in r²SCAN with a U was up to 1.5 eV too narrow. We have tested no fluoride, whose gap may be several eV too narrow.", "r²SCAN+U can choose the wrong magnetic order, or give one to a crystal that really has none.", "With a U, an order of the d orbitals can distort a crystal far more than it really does."], "caution": "The crystal's structure or ground state is in some doubt; see the notes after the results.", "values": {"sites": {"Ba": {"Vzz_1e21_V_per_m2": -4.03, "asymmetry": 0.56, "Vzz_axis": "at 14° to its shortest bond (to F)", "isotope": "137Ba", "quadrupole_coupling_size_MHz": 23.0, "highest_NQR_line_MHz": 12.1}, "Cr": {"Vzz_1e21_V_per_m2": -11.2, "asymmetry": 0.22, "isotope": "53Cr", "quadrupole_coupling_size_MHz": 40.5, "highest_NQR_line_MHz": 20.4}, "F1": {"Vzz_1e21_V_per_m2": 10.4, "asymmetry": 0.35}, "F2": {"Vzz_1e21_V_per_m2": 9.16, "asymmetry": 0.51}}}, "structure": {"cell": {"a": 6.433, "b": 7.429, "c": 4.774, "beta": 102.79}, "sites": [["Ba", "2a", 0, 0, 0], ["Cr", "2d", 0, 0.5, 0.5], ["F", "4i", 0.2289, 0, 0.577], ["F", "8j", 0.0949, 0.3299, 0.7697]], "relaxed_in": "r²SCAN+U (U = 1 eV on Cr)", "starting_structure": "a measured one from the Crystallography Open Database"}, "ground_state": {"method": "r²SCAN+U", "program": "dft", "energy_above_hull_meV_per_atom": 0, "magnetic_order": "ferromagnetic", "kind_of_order_is_decided_in_this_method": false}, "notes_on_the_results": {"notes": ["The remaining notes are on the crystal's structure and ground state.", "The crystal's relaxation began in space group R-3m with 8 atoms in the primitive cell, and didn't keep that symmetry.", "Learned potentials relaxed some other structures of this formula and put them higher, and DFT didn't calculate them, so one may still be lower.", "The magnetic order is undecided, since the lowest states are too close to rank with confidence.", "The gap depends on the order: in r²SCAN+U and on the same k-points, another state, with opposed spins and no net moment, has a gap that is 0.10 eV wider.", "The electrons with a U may settle in several states, and this is the lowest that a search found in this cell."]}, "run_times": {"this_property": ["r²SCAN+U single point with electric field gradients (8 atoms, 384 k-points, spin-polarised): 10 s on 16 vCPUs (AMD EPYC)."]}}